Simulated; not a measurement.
{"formula": "Sc2Ti4O9", "space_group": "Cc", "property": "band gap", "method": {"name": "HSE06, without phonons or spin–orbit coupling", "program": "dft", "known_error": "In our tests on seven magnetic oxides of Ti or V, HSE06's gap was 0.9 to 2.2 eV wider than the measured one."}, "notes": ["Whether the gap is direct is judged in the zone of the magnetic cell, which is twice as large as the crystal's primitive cell and folds its bands.", "HSE06 can hold up moments and open a false gap in a compound that is really a metal, as many with one d electron or a mixed valence are.", "The remaining notes are on the crystal's structure and ground state.", "r²SCAN+U can choose the wrong magnetic order, or give one to a crystal that really has none.", "A U can give moments to a compound with one d electron that really has none, as it does the metal SrVO₃, and VO₂, whose ions really pair.", "With a U, an order of the d orbitals can distort a crystal far more than it really does."], "values": {"band_gap_eV": 2.11, "gap_type": "indirect", "least_direct_gap_eV": 2.18, "sizes_of_the_largest_moments_within_atomic_spheres_μB": {"Ti": 0.66}}, "structure": {"cell": {"a": 9.053, "b": 5.235, "c": 14.09, "beta": 90.23}, "sites": [["Sc", "4a", 0, 0.0077, 0], ["Sc", "4a", 0.004, 0.0194, 0.2896], ["Ti", "4a", 0.174, 0.4944, 0.4586], ["Ti", "4a", 0.1755, 0.4867, 0.6618], ["Ti", "4a", 0.3366, 0.0157, 0.1276], ["Ti", "4a", 0.3434, 0.0079, 0.3306], ["O", "4a", 0.0013, 0.304, 0.8917], ["O", "4a", 0.0155, 0.3446, 0.5668], ["O", "4a", 0.1548, 0.1617, 0.3977], ["O", "4a", 0.1707, 0.2142, 0.0583], ["O", "4a", 0.1935, 0.1302, 0.7285], ["O", "4a", 0.3191, 0.3338, 0.5618], ["O", "4a", 0.3305, 0.3233, 0.2274], ["O", "4a", 0.3513, 0.342, 0.8951], ["O", "4a", 0.49, 0.1353, 0.7264]], "relaxed_in": "r²SCAN+U (U = 1.4 eV on Ti)", "starting_structure": "a calculated one from the Alexandria database"}, "ground_state": {"method": "r²SCAN+U", "program": "dft", "energy_above_hull_meV_per_atom": 24, "band_gap_eV": 1.22, "magnetic_order": "antiferromagnetic"}, "notes_on_the_results": {"notes": ["The remaining notes are on the crystal's structure and ground state.", "The crystal's relaxation began in space group P-3c1 with 30 atoms in the primitive cell, and didn't keep that symmetry."]}, "run_times": {"this_property": ["HSE06 single point with band energies (60 atoms, 12 k-points, bands at 8 k-points, spin-polarised): 5.8 min on 32 vCPUs (AMD EPYC)."]}}